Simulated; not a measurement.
{"formula": "CaHfO3", "space_group": "Imma", "property": "effective masses", "method": {"name": "r²SCAN without spin–orbit coupling or phonons, as the bare bands' conductivity masses, averaged over each edge's carriers at 300 K", "program": "The DFT code and BoltzTraP2 26.3.1", "known_error": "In our tests against HSE06 with spin–orbit coupling, r²SCAN's mean masses were 8% off for the electrons of 12 semiconductors and 13% off for the holes of nine, which were mostly too light."}, "notes": ["A carrier's mass is the harmonic mean over directions.", "The distance to the next band is the least at one k-point, among the states within 0.1 eV of the edge.", "The remaining notes are on the crystal's structure and ground state.", "The gap in r²SCAN is typically 20 to 30% too narrow, by our tests."], "caution": "The crystal's structure or ground state is in some doubt; see the notes after the results.", "values": {"electron_mass_mₑ": 0.68, "electron_masses_by_direction_mₑ": {"along a": 0.48, "along c": 0.58, "along b": 1.6}, "electron_density_of_states_mass_mₑ": 0.75, "effective_density_of_conduction_states_at_300_K_per_cm3": 1.6e+19, "conduction_bottom_at": "Γ", "distance_to_the_next_conduction_band_eV": 0.43, "hole_mass_mₑ": 1.3, "hole_masses_by_direction_mₑ": {"along a": 0.88, "along c": 1.1, "along b": 2.9}, "hole_density_of_states_mass_mₑ": 1.3, "effective_density_of_valence_states_at_300_K_per_cm3": 3.7e+19, "valence_top_at": "Γ", "distance_to_the_next_valence_band_eV": 0.03}, "structure": {"cell": {"a": 5.72, "b": 7.972, "c": 5.645}, "sites": [["Ca", "4e", 0, 0.25, 0.4762], ["Hf", "4a", 0, 0, 0], ["O", "4e", 0, 0.25, 0.887], ["O", "8g", 0.25, 0.0629, 0.25]], "relaxed_in": "r²SCAN", "starting_structure": "a calculated one from the Alexandria database"}, "ground_state": {"method": "r²SCAN", "program": "dft", "energy_above_hull_meV_per_atom": 25, "magnetic_order": "none"}, "notes_on_the_results": {"notes": ["The remaining notes are on the crystal's structure and ground state.", "The crystal lies 25 meV per atom above another structure of this formula, one from the Materials Project in space group Pnma."]}, "run_times": {"this_property": ["r²SCAN single point with band energies, 2 runs (10 atoms, 4×4×4 k-mesh): 8 s (bands at 21 k-points) and 10 s (bands at 71 k-points) on 4 vCPUs (AMD EPYC).", "r²SCAN single point with band energies, 4 runs (10 atoms, 4×4×4 k-mesh): from 8 s (bands at 320 k-points) to 11 s (bands at 277 k-points) on 16 vCPUs (AMD EPYC), summing to 36 s.", "BoltzTraP2, band interpolation and Boltzmann transport (10 atoms, 7 bands, 604 irreducible k-points): 37 s on 4 vCPUs (Intel Xeon).", "Together these used 13 vCPU-minutes."]}}